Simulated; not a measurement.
{"material": "amorphous SiO₂/largely crystalline HfO₂ with an oxide layer of 50% La and 50% Sm", "family": "dipole layers between amorphous silica and largely crystalline hafnia", "design": {"dopant": "La", "codopant": "Sm", "share": 50}, "added_cations_1e14_per_cm2": {"La": 3.63, "Sm": 3.63}, "method": "Learned potentials made this structure. NEP89 quenched the two films, and PET-MAD relaxed them, and then, with every mass set to 25 u, melted the middle of the stack at 5000 K, held it at 3200 K for 4.5 ps, cooled it to 1400 K in 9 ps and then to 100 K, and relaxed it. r²SCAN in our DFT code at 500 eV (PAW, Γ point, dipole correction) then relaxed it for up to 12 steps, towards 0.12 eV/Å. Atoms tagged 0 stayed where the potentials put them, and those tagged 2 moved as one body. The undoped stacks' and crystalline oxides' values were calculated beforehand in our DFT code, with the same PAW files. A threshold shift is the vacuum step of a blank, which is the same stack with a layer of HfO₂, less this stack's. The learned potential is poor for open 4f shells, so it melted Y in place of Sm, and only the DFT relaxation tells the two apart. There Sm is trivalent, with its 4f electrons held in the core, so their levels are left out of the gap.", "check_against_measurements": "This method missed its check: for six elements, differences between mean shifts were 0.32 V off, where 0.25 was allowed and predicting no change gives 0.44. That supports a large change's direction, and not its size. The other quantities are unchecked. No measured shift was compared for Sm.", "limits": "There is no silicon channel, gate metal or fixed charge, and the layer was put at the interface by hand. The potentials have no explicit long-range electrostatics. PET-MAD's energies favour large dipoles more than r²SCAN's do, so it probably exaggerates differences between layers. The slab's free faces can set its gap. The melt's height is fixed by an assumed volume for each oxide, which the added thickness mostly repeats.", "note": "This is one small glass. Its step scatters from glass to glass by 0.6 to 1.2 V, depending on the layer, so only the mean of many is a prediction. A state's shares are as our DFT code divides it among the atoms, and another division would give other shares.", "caution": "Some of these results are doubtful; see the notes after them.", "zero_of_the_shifts": "The blank only adds HfO₂ to HfO₂, which should shift nothing, yet its vacuum step lies 0.26 ± 0.05 V from that of the stack with no layer, for an unknown cause. So the zero of these shifts is unsure by about that much, and those from the blank were mostly more negative than the measured ones.", "threshold_shift_of_all_cells_V": {"mean": -0.546, "standard_error": 0.072, "cells": 128, "mean_from_the_stack_with_no_layer": -0.282}, "r2SCAN": {"vacuum_step_hafnia_less_silica_eV": -1.069, "slab_gap_eV": 4.069, "highest_filled_state_shares": {"Si": 0.0, "O": 0.95, "Hf": 0.03, "La": 0.01, "Sm": 0.01}, "lowest_empty_state_shares": {"Si": 0.0, "O": 0.45, "Hf": 0.54, "La": 0.0, "Sm": 0.01}, "threshold_shift_V": -0.471, "largest_force_left_eV_per_angstrom": 0.065, "dopants": {"La": {"effective_coordination_number": 5.62, "oxygen_bond_angstrom": 2.465, "share_of_its_oxygens_on_Si": 0.43, "share_of_its_oxygens_on_Hf": 0.67}, "Sm": {"effective_coordination_number": 4.78, "oxygen_bond_angstrom": 2.305, "share_of_its_oxygens_on_Si": 0.31, "share_of_its_oxygens_on_Hf": 0.62}}, "Si_O_Si_bridges": 42, "oxygens_on_one_Si": 12, "O_O_bonds": 0}, "structure_from_the_learned_potentials": {"cell_angstrom": [10.5, 10.5, 30.0], "elements": "Si O Si O O O O Si Si Si O Si Si O O O O O Si O O O Si Si O O Si O O Si Si O Si O O O O O Si O O Si O O O O O Si Si O O O O Si Si O O O O O O Si Si O O O O Si O Si O O O Hf Hf O Hf Hf O Hf Hf O O O O O O O O O Hf Hf Hf O O O O O O O Hf Hf Hf Hf O O O O Hf O O O Hf O O Hf O O O O O Hf O O O O O Hf O O O O Hf O Hf Hf Hf Hf O O O O O Hf La O O La O O O Sm La O Sm O La O Sm Sm O O O O", "tags": "11111001000011011001110101010110000100111000010100101100000111001011101122211121121121111122211112121112121211111212221211212212111211111211122111111111111111111111", "positions_angstrom": [[6.364, 6.874, 9.8], [0.894, 9.438, 11.805], [1.854, 4.485, 10.847], [3.534, 10.385, 11.629], [7.339, 0.379, 10.059], [4.228, 0.771, 6.153], [3.615, 0.023, 8.507], [10.041, 6.213, 10.23], [8.544, 1.323, 6.268], [1.654, 8.799, 6.773], [7.317, 7.693, 6.25], [6.32, 3.353, 6.305], [6.691, 4.134, 14.19], [7.174, 3.203, 10.304], [10.498, 6.438, 8.694], [3.246, 5.406, 10.822], [6.212, 6.035, 11.142], [3.289, 8.769, 6.604], [4.272, 9.977, 7.122], [6.797, 8.373, 10.294], [1.584, 1.11, 12.944], [1.823, 6.126, 16.112], [1.027, 1.058, 5.984], [5.864, 2.917, 9.387], [3.034, 5.487, 8.17], [5.053, 1.664, 10.094], [7.544, 6.204, 6.892], [5.166, 4.728, 14.013], [8.376, 9.32, 8.133], [4.821, 0.896, 11.506], [8.174, 3.97, 11.331], [3.107, 3.1, 7.279], [0.102, 6.146, 7.114], [7.594, 2.522, 5.72], [7.888, 10.376, 5.853], [9.398, 2.995, 11.766], [9.104, 5.886, 6.585], [1.35, 9.315, 8.314], [1.933, 0.201, 11.664], [9.829, 10.321, 9.947], [0.722, 5.606, 11.117], [2.081, 4.222, 7.814], [1.308, 1.248, 7.59], [0.946, 4.78, 6.807], [2.177, 1.953, 5.206], [1.914, 3.461, 12.059], [8.712, 1.345, 7.913], [7.182, 9.668, 11.139], [7.343, 9.203, 6.853], [6.665, 4.953, 6.312], [4.939, 1.945, 12.683], [1.139, 9.95, 5.726], [5.984, 10.263, 12.06], [4.051, 5.552, 9.399], [8.544, 0.18, 9.037], [5.803, 9.532, 7.245], [6.145, 2.661, 7.783], [0.892, 7.412, 6.464], [7.179, 6.339, 8.471], [7.53, 4.384, 12.788], [1.579, 3.827, 9.346], [9.938, 9.224, 11.144], [2.012, 0.276, 8.701], [4.918, 3.121, 5.468], [9.715, 7.692, 10.77], [10.025, 1.533, 5.624], [1.724, 0.839, 10.178], [1.502, 7.188, 14.829], [4.982, 4.249, 9.356], [3.613, 2.255, 5.979], [4.806, 6.975, 9.264], [8.556, 9.541, 12.019], [2.038, 9.624, 22.945], [9.044, 7.953, 24.076], [0.305, 5.516, 22.467], [1.757, 2.336, 19.769], [9.007, 2.673, 21.952], [0.295, 3.983, 19.413], [9.053, 4.527, 22.973], [1.04, 4.166, 16.498], [3.566, 3.154, 18.307], [7.294, 6.708, 24.203], [10.361, 6.914, 14.56], [7.34, 1.179, 21.652], [5.542, 1.561, 23.65], [5.848, 7.075, 18.334], [3.799, 3.647, 21.366], [8.727, 7.479, 18.946], [7.863, 1.943, 17.684], [2.342, 10.11, 19.451], [3.785, 0.226, 23.482], [7.286, 0.225, 23.494], [5.541, 7.962, 24.069], [3.8, 6.398, 20.496], [0.989, 3.743, 14.545], [8.94, 10.361, 19.739], [5.495, 2.072, 19.873], [3.796, 9.148, 24.786], [7.054, 8.808, 20.945], [9.044, 1.557, 23.666], [0.493, 0.4, 19.58], [9.27, 1.124, 16.533], [4.309, 0.311, 19.691], [3.805, 5.52, 22.466], [9.227, 2.596, 19.874], [2.043, 1.561, 23.648], [7.634, 10.368, 15.892], [2.033, 7.054, 22.269], [7.446, 1.2, 19.44], [3.766, 1.078, 21.61], [4.217, 8.94, 20.495], [10.018, 5.111, 17.771], [2.109, 2.618, 21.88], [5.555, 4.534, 22.963], [0.038, 10.367, 17.576], [0.284, 0.223, 23.493], [5.535, 7.053, 22.263], [3.794, 6.706, 24.206], [0.286, 5.729, 20.447], [0.29, 9.143, 24.794], [6.115, 10.226, 18.82], [5.707, 7.522, 20.324], [7.284, 9.146, 24.794], [3.766, 1.15, 17.946], [2.054, 4.531, 22.964], [0.295, 6.702, 24.212], [7.288, 3.623, 21.496], [7.309, 5.518, 22.465], [0.332, 3.552, 21.579], [4.18, 0.668, 15.023], [0.129, 2.591, 17.325], [5.543, 9.626, 22.934], [0.176, 2.536, 13.212], [0.428, 8.897, 20.398], [8.295, 6.794, 14.66], [8.917, 8.419, 20.614], [5.555, 2.681, 21.897], [2.04, 7.956, 24.074], [2.059, 4.537, 18.4], [7.085, 5.963, 20.493], [0.335, 0.999, 21.624], [9.047, 7.05, 22.268], [9.038, 9.62, 22.948], [2.364, 8.092, 20.4], [0.024, 7.653, 17.506], [2.638, 6.978, 13.722], [8.771, 5.251, 10.505], [3.455, 2.917, 14.137], [9.659, 1.626, 14.641], [1.506, 8.633, 15.608], [6.614, 2.645, 14.728], [6.209, 0.645, 14.361], [4.811, 6.735, 12.866], [6.724, 7.636, 13.882], [6.521, 8.857, 17.105], [7.552, 5.048, 15.258], [7.478, 5.396, 18.192], [8.152, 7.398, 16.465], [3.004, 10.064, 16.429], [3.736, 6.434, 17.618], [2.897, 3.236, 16.406], [4.414, 8.488, 16.62], [2.143, 7.532, 18.544], [4.924, 4.514, 17.988]]}, "structure_after_r2SCAN": {"cell_angstrom": [10.5, 10.5, 30.0], "elements": "Si O Si O O O O Si Si Si O Si Si O O O O O Si O O O Si Si O O Si O O Si Si O Si O O O O O Si O O Si O O O O O Si Si O O O O Si Si O O O O O O Si Si O O O O Si O Si O O O Hf Hf O Hf Hf O Hf Hf O O O O O O O O O Hf Hf Hf O O O O O O O Hf Hf Hf Hf O O O O Hf O O O Hf O O Hf O O O O O Hf O O O O O Hf O O O O Hf O Hf Hf Hf Hf O O O O O Hf La O O La O O O Sm La O Sm O La O Sm Sm O O O O", "tags": "11111001000011011001110101010110000100111000010100101100000111001011101122211121121121111122211112121112121211111212221211212212111211111211122111111111111111111111", "positions_angstrom": [[6.369, 6.909, 9.788], [0.907, 9.454, 11.779], [1.854, 4.551, 10.806], [3.501, 10.49, 11.675], [7.342, 0.398, 10.053], [4.228, 0.771, 6.153], [3.615, 0.023, 8.507], [10.021, 6.248, 10.226], [8.544, 1.323, 6.268], [1.654, 8.799, 6.773], [7.317, 7.693, 6.25], [6.32, 3.353, 6.305], [6.585, 4.434, 14.048], [7.188, 3.208, 10.22], [10.498, 6.438, 8.694], [3.221, 5.498, 10.777], [6.187, 6.088, 11.13], [3.289, 8.769, 6.604], [4.272, 9.977, 7.122], [6.759, 8.418, 10.31], [1.455, 1.177, 12.911], [1.607, 6.484, 15.877], [1.027, 1.058, 5.984], [5.848, 2.941, 9.364], [3.034, 5.487, 8.17], [5.02, 1.682, 10.019], [7.544, 6.204, 6.892], [5.126, 5.146, 13.795], [8.376, 9.32, 8.133], [4.796, 0.981, 11.462], [8.163, 3.993, 11.247], [3.107, 3.1, 7.279], [0.102, 6.146, 7.114], [7.594, 2.522, 5.72], [7.888, 10.376, 5.853], [9.432, 3.063, 11.628], [9.104, 5.886, 6.585], [1.35, 9.315, 8.314], [1.889, 0.266, 11.667], [9.833, 10.337, 9.94], [0.694, 5.629, 11.12], [2.081, 4.222, 7.814], [1.308, 1.248, 7.59], [0.946, 4.78, 6.807], [2.177, 1.953, 5.206], [1.968, 3.512, 11.998], [8.712, 1.345, 7.913], [7.164, 9.713, 11.157], [7.343, 9.203, 6.853], [6.665, 4.953, 6.312], [4.966, 2.11, 12.553], [1.139, 9.95, 5.726], [5.944, 10.345, 12.023], [4.063, 5.591, 9.381], [8.544, 0.18, 9.037], [5.803, 9.532, 7.245], [6.145, 2.661, 7.783], [0.892, 7.412, 6.464], [7.179, 6.339, 8.471], [7.471, 4.314, 12.679], [1.566, 3.85, 9.336], [9.936, 9.252, 11.146], [2.012, 0.276, 8.701], [4.918, 3.121, 5.468], [9.692, 7.728, 10.756], [10.025, 1.533, 5.624], [1.717, 0.868, 10.162], [1.349, 7.534, 14.572], [4.98, 4.281, 9.351], [3.613, 2.255, 5.979], [4.814, 7.016, 9.229], [8.552, 9.579, 12.02], [1.975, 10.055, 22.744], [8.981, 8.384, 23.875], [0.242, 5.947, 22.266], [1.684, 2.724, 19.61], [8.948, 3.11, 21.765], [0.239, 4.402, 19.225], [8.99, 4.958, 22.772], [1.038, 4.513, 16.32], [3.575, 3.567, 18.202], [7.232, 7.139, 24.003], [10.279, 7.234, 14.114], [7.276, 1.611, 21.451], [5.479, 1.992, 23.449], [5.793, 7.362, 18.156], [3.731, 4.072, 21.156], [8.524, 8.087, 18.667], [7.837, 2.414, 17.502], [2.324, 10.5, 19.256], [3.722, 0.656, 23.282], [7.223, 0.656, 23.293], [5.478, 8.392, 23.868], [3.744, 6.797, 20.302], [1.001, 3.971, 14.413], [8.9, 10.829, 19.53], [5.436, 2.521, 19.687], [3.734, 9.578, 24.585], [6.969, 9.228, 20.753], [8.982, 1.988, 23.465], [0.487, 0.803, 19.393], [9.271, 1.516, 16.429], [4.286, 0.72, 19.519], [3.742, 5.951, 22.265], [9.108, 3.108, 19.689], [1.98, 1.992, 23.447], [7.742, 10.734, 15.833], [1.97, 7.485, 22.068], [7.394, 1.658, 19.253], [3.714, 1.498, 21.412], [4.179, 9.328, 20.272], [9.931, 5.488, 17.614], [2.041, 3.045, 21.692], [5.492, 4.964, 22.762], [0.111, 10.76, 17.402], [0.221, 0.654, 23.292], [5.472, 7.484, 22.062], [3.731, 7.137, 24.006], [0.218, 6.188, 20.241], [0.227, 9.574, 24.593], [6.082, 10.678, 18.652], [5.651, 7.894, 20.121], [7.221, 9.577, 24.593], [3.704, 1.595, 17.813], [1.991, 4.962, 22.763], [0.232, 7.133, 24.012], [7.218, 4.05, 21.325], [7.246, 5.948, 22.264], [0.273, 3.991, 21.385], [4.048, 1.046, 14.928], [0.132, 2.984, 17.232], [5.48, 10.057, 22.733], [0.197, 2.723, 13.105], [0.37, 9.294, 20.163], [8.257, 7.117, 14.393], [8.828, 8.877, 20.406], [5.492, 3.114, 21.715], [1.978, 8.387, 23.873], [2.034, 4.944, 18.252], [7.077, 6.378, 20.294], [0.254, 1.429, 21.43], [8.984, 7.481, 22.067], [8.975, 10.051, 22.747], [2.315, 8.492, 20.178], [-0.045, 7.985, 17.363], [2.583, 7.342, 13.565], [8.732, 5.314, 10.471], [3.528, 3.226, 14.04], [9.568, 1.991, 14.539], [1.311, 8.953, 15.383], [6.242, 3.04, 14.75], [6.154, 0.93, 14.324], [4.721, 7.143, 12.674], [6.654, 8.002, 13.729], [6.625, 9.16, 17.014], [7.528, 5.362, 15.016], [7.401, 5.643, 17.999], [8.224, 7.666, 16.203], [2.82, 10.388, 16.36], [3.694, 6.776, 17.321], [2.944, 3.751, 16.272], [4.41, 8.866, 16.442], [2.123, 7.975, 18.304], [5.003, 4.84, 17.848]]}, "notes_on_the_results": {"known_limit": "Where our DFT code holds a lanthanide's 4f shell in the core, it uses pslibrary's PAW files with an added f projector. That projector was set by agreement with VASP, so a repeat in VASP isn't wholly independent. "}, "run_times": ["melt and quench of 2 cells with the learned potential PET-MAD, 64 runs (164 atoms): 2,513 to 6,662 s each on 4 vCPUs (AMD EPYC, Intel Xeon).", "r²SCAN relaxation in our DFT code, 128 runs (164 atoms): 166 to 1,082 s each on 16 vCPUs (AMD EPYC, Intel Xeon).", "HSE06 single point in our DFT code, 4 runs (164 atoms): 564 to 1,004 s each on 16 vCPUs (AMD EPYC, Intel Xeon)."]}